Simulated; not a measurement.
{"material": "P6₃/m Nb₃Se₄(10-10) on Pnnm Pd₂B(010)", "family": "joints between two conductors", "design": {"substrate": "Pd2B", "film": "Nb3Se4", "fit": 1}, "method": "One abrupt interface between two stoichiometric slabs in vacuum, at 0 K, with the film strained to the substrate. Indices are on the axes of each space group's standard setting. Each crystal was relaxed beforehand in r²SCAN+rVV10 in VASP. The learned potential PET-MAD ranked its faces and endings, and with D3 chose the arrangement, and but for magnetic metals and some other magnets set the film's thinning and inner displacements and each slab's far face, which DFT holds as they are. r²SCAN+rVV10 in our DFT code (PAW, 480 eV, dipole correction) relaxed up to 6 Å on each side of the interface, and the same atoms of each slab alone, for up to three pairs of endings. The values are those of the pair with the highest work of separation less the cost of its two cuts, which is the potential's less what the bare slabs gain in DFT.", "check_against_measurements": {"summary": "The works were compared with published values for 30 pairs. The 6 pairs of solid elements, whose values rest on estimated surface energies, were 0.27 J/m² off (root mean square), but the 24 of a metal on a carbide, nitride or boride, mostly measured as liquid drops and then raised by 28% (the median by which the solid metals' calculated surface energies exceed their liquids' measured surface tensions), were 1.3 J/m² too high on average, and their differences hardly beat predicting none (1.15 against 1.26 J/m²). The work functions of 41 faces, nearly all of elements, were 0.31 eV off, and 0.11 eV too low on average. Works between other compounds, and the distance, are unchecked. About a fifth of the library was added after this comparison: most of its magnets, ordered alloys and semimetals, every crystal of over 24 atoms, and those with Pr, Nd or a noble gas.", "properties": {"work of separation": {"bar": "missed, with an error in a change of 1.18 J/m², against a bar of 0.45 and 1.44 for predicting no change", "least_change_taken_as_resolved": "1.45 J/m²"}, "contact potential": {"bar": "missed, with an error in a change of 0.41 eV, against a bar of 0.30 and 0.82 for predicting no change", "least_change_taken_as_resolved": "0.45 eV"}}}, "warnings": ["Nothing tests how far the two crystals would react in time, or whether this interface could be grown. Other faces, endings or oxygen contents can give very different values."], "substrate": {"formula": "Pd2B", "space_group": "Pnnm", "lattice_lengths_A": [4.702, 5.133, 3.137], "face": "(010)", "cells_in_the_ending": 1, "outer_planes_before_relaxing": "Pd, B at 0.8 Å, Pd at 1.6 Å, Pd at 2.6 Å", "on_the_relaxed_bare_face": "each element's outermost atom lies at a depth of 0.0 Å for Pd and 0.6 Å for B", "bare_work_function_eV": 4.57}, "film": {"formula": "Nb3Se4", "space_group": "P6_3/m", "lattice_lengths_A": [10.063, 10.063, 3.47], "face": "(10-10)", "cells_in_the_ending": 1, "outer_planes_before_relaxing": "Nb, Se at 0.4 Å, Se at 1.5 Å, Nb at 1.9 Å", "on_the_relaxed_bare_face": "each element's outermost atom lies at a depth of 0.0 Å for Nb and 0.1 Å for Se", "note": "The lattice lengths are the unstrained crystal's, and the bare levels the strained film's.", "bare_work_function_eV": 3.54}, "fit": "4 cells of Nb₃Se₄(10-10) on 9 of Pd₂B(010), with [1-21-3] along [103], in 132.7 Å² and 247 atoms; the film is strained by −0.9% and −4.2% in the plane and +2.2% along its normal", "values": {"work_of_separation_J_per_m2": 1.46, "shortest_distance_across_A": 2.45, "contact_potential_eV": -1.03}, "standard_errors": {}, "definitions": {"work_of_separation_J_per_m2": "The energy to part the interface into two relaxed slabs, with the film still strained.", "shortest_distance_across_A": "The shortest distance between an atom of the substrate and one of the film.", "contact_potential_eV": "The film's work function less the substrate's, on the bare faces that join."}, "search": ["the learned potential PET-MAD, with D3's dispersion, relaxed 32 placings of 2 pairs of endings, and has a work of separation of 1.71 J/m² for this one", "Pd₂B ends, before relaxing and in one cell of its face, in Pd, B at 0.8 Å, Pd at 1.6 Å, Pd at 2.6 Å", "Nb₃Se₄ ends, before relaxing and in one cell of its face, in Nb, Se at 0.4 Å, Se at 1.5 Å, Nb at 1.9 Å"], "other_endings": ["in the same DFT with Nb₃Se₄ ending in Se, Se₂ at 0.5 Å, Nb at 0.9 Å, Nb₂ at 1.9 Å, which ranks 0.43 J/m² behind: contact potential +0.33 eV and work of separation 1.02 J/m², with a bare work function of 4.90 eV for Nb₃Se₄ and Se–Pd nearest across (its joined cell's furthest atom, of Pd, moved 0.40 Å)"], "bonding": "shortest distance across 2.45 Å (Nb–B, the film's atom first); contacts within 1.17 times their covalent radii and 0.7 Å of both atoms' shortest: Nb–B 3.0 per nm² at 2.45–2.70 Å, Nb–Pd 6.8 per nm² at 2.46–3.15 Å, Se–Pd 3.8 per nm² at 2.47–2.83 Å", "structure": {"cell_A": [[9.41, 4.702, 0.0], [-9.41, 9.403, 0.0], [0.0, 0.0, 43.2]], "symbols": "Pd B Pd Pd B Pd Pd B Pd Pd B Pd Pd B Pd Pd B Pd Pd B Pd Pd B Pd Pd B Pd Pd B Pd Pd B Pd Pd B Pd Pd B Pd Pd B Pd Pd B Pd Pd B Pd Pd B Pd Pd B Pd Pd B Pd Pd B Pd Pd B Pd Pd B Pd Pd B Pd Pd B Pd Pd B Pd Pd B Pd Pd B Pd Pd B Pd Pd B Pd Pd B Pd Pd B Pd Pd B Pd Pd B Pd Pd B Pd Pd B Pd Pd B Pd Pd B Pd Pd B Pd Pd B Pd Pd B Pd Pd B Pd Pd B Pd Pd B Pd Pd B Pd Pd B Pd Se Se Se Nb Nb Nb Nb Se Se Se Nb Se Se Nb Se Se Se Nb Nb Nb Nb Se Se Se Nb Se Se Nb Se Se Se Nb Nb Nb Nb Se Se Se Nb Se Se Nb Se Se Se Nb Nb Nb Nb Se Se Se Nb Se Se Nb Se Se Se Nb Nb Nb Nb Se Se Se Nb Se Se Nb Se Se Se Nb Nb Nb Nb Se Se Se Nb Se Se Nb Se Se Se Nb Nb Nb Nb Se Se Se Nb Se Se Nb Se Se Se Nb Nb Nb Nb Se Se Se Nb Se Se Nb", "substrate_atoms": 135, "positions_from_the_learned_potential_A": [[4.7, 3.56, 6.9], [-6.28, 9.42, 7.52], [-4.71, 10.6, 8.28], [3.14, 3.53, 9.34], [-4.71, 11.75, 10.08], [-6.28, 10.6, 10.89], [4.71, 3.54, 11.85], [-6.27, 9.4, 12.65], [-4.73, 10.59, 13.37], [3.16, 3.55, 14.44], [4.69, 2.39, 15.21], [-6.26, 10.61, 16.01], [4.72, 3.41, 17.14], [-6.22, 9.45, 17.85], [-4.55, 10.42, 18.63], [-1.57, 8.26, 6.9], [-3.14, 4.72, 7.52], [-1.57, 5.89, 8.28], [-3.14, 8.23, 9.34], [-1.57, 7.04, 10.08], [-3.14, 5.9, 10.89], [-1.57, 8.24, 11.85], [-3.14, 4.7, 12.65], [-1.57, 5.85, 13.45], [-3.12, 8.11, 14.34], [-1.56, 7.06, 15.25], [-3.14, 5.95, 16.07], [-1.53, 8.12, 17.16], [-3.15, 4.73, 17.85], [-1.5, 5.74, 18.56], [-1.57, 12.96, 6.9], [-3.14, 9.42, 7.52], [-1.57, 10.6, 8.28], [6.27, 3.53, 9.34], [-1.57, 11.75, 10.08], [-3.14, 10.6, 10.89], [-1.57, 12.94, 11.85], [-3.14, 9.4, 12.65], [-1.56, 10.55, 13.41], [6.3, 3.45, 14.4], [-1.57, 11.59, 15.26], [-3.29, 10.42, 15.74], [-1.43, 13.05, 16.79], [-3.18, 9.28, 17.62], [-1.77, 10.74, 17.89], [1.57, 3.56, 6.9], [-0.0, 0.02, 7.52], [1.57, 1.19, 8.28], [-0.0, 3.53, 9.34], [1.57, 2.34, 10.08], [-0.0, 1.19, 10.89], [1.57, 3.54, 11.85], [0.0, 0.0, 12.65], [1.57, 1.17, 13.43], [0.03, 3.54, 14.41], [1.61, 2.4, 15.2], [0.04, 1.22, 15.9], [1.62, 3.5, 17.05], [0.13, 0.07, 17.67], [1.64, 1.14, 18.51], [1.57, 8.26, 6.9], [-0.0, 4.72, 7.52], [1.57, 5.89, 8.28], [-0.0, 8.23, 9.34], [1.57, 7.04, 10.08], [-0.0, 5.9, 10.89], [1.57, 8.24, 11.85], [0.0, 4.7, 12.65], [1.58, 5.87, 13.44], [0.0, 8.2, 14.43], [1.56, 7.03, 15.26], [-0.02, 5.85, 15.96], [1.51, 8.25, 17.05], [-0.04, 4.57, 17.74], [1.44, 5.86, 18.36], [-7.84, 8.26, 6.9], [-0.0, 9.42, 7.52], [1.57, 10.6, 8.28], [-0.0, 12.93, 9.34], [1.57, 11.75, 10.08], [-0.0, 10.6, 10.89], [-7.84, 8.24, 11.85], [0.0, 9.4, 12.65], [1.57, 10.57, 13.41], [-0.02, 12.88, 14.36], [1.56, 11.8, 15.17], [0.1, 10.55, 15.95], [-7.77, 8.26, 16.97], [-0.05, 9.27, 18.2], [1.56, 10.62, 18.45], [4.7, 8.26, 6.9], [3.14, 4.72, 7.52], [4.7, 5.89, 8.28], [3.14, 8.23, 9.34], [4.7, 7.04, 10.08], [3.13, 5.9, 10.89], [4.71, 8.24, 11.85], [3.14, 4.7, 12.65], [4.71, 5.87, 13.41], [3.11, 8.18, 14.41], [4.71, 7.03, 15.21], [3.14, 5.87, 16.0], [4.71, 8.34, 16.9], [3.19, 4.74, 17.87], [4.97, 5.97, 18.15], [-4.71, 8.26, 6.9], [3.14, 9.42, 7.52], [-4.71, 5.89, 8.28], [-6.27, 8.23, 9.34], [-4.71, 7.04, 10.08], [3.13, 10.6, 10.89], [-4.71, 8.24, 11.85], [3.14, 9.4, 12.65], [-4.71, 5.86, 13.42], [-6.26, 8.25, 14.41], [-4.7, 7.05, 15.19], [3.12, 10.59, 15.9], [-4.78, 8.18, 17.02], [3.11, 9.43, 17.66], [-4.77, 5.81, 18.51], [-1.57, 3.56, 6.9], [6.27, 4.72, 7.52], [7.84, 5.89, 8.28], [-3.14, 3.53, 9.34], [-1.57, 2.34, 10.08], [6.27, 5.9, 10.89], [-1.57, 3.54, 11.85], [6.27, 4.7, 12.65], [7.85, 5.88, 13.39], [-3.15, 3.55, 14.41], [-1.55, 2.4, 15.15], [6.35, 5.84, 15.81], [-1.65, 3.51, 16.98], [6.39, 4.6, 17.64], [7.94, 5.85, 18.35], [-0.59, 6.17, 36.3], [0.41, 9.51, 36.02], [-6.35, 7.46, 35.74], [2.91, 9.67, 35.2], [-2.2, 6.9, 34.47], [0.61, 7.37, 34.35], [2.49, 11.59, 33.2], [2.3, 9.04, 32.81], [-4.3, 7.16, 32.84], [-1.01, 8.1, 32.49], [-2.61, 6.51, 30.85], [-6.78, 7.0, 30.47], [-0.53, 6.23, 29.36], [-4.71, 6.73, 28.98], [3.06, 9.78, 27.42], [-3.08, 6.02, 26.97], [-0.29, 8.8, 26.87], [-0.46, 6.28, 26.51], [1.43, 10.51, 25.57], [-5.2, 6.22, 25.36], [-0.96, 8.12, 24.43], [-1.16, 5.6, 24.08], [1.65, 8.37, 24.0], [-6.81, 6.97, 23.53], [1.01, 10.03, 22.06], [-0.89, 8.19, 21.58], [3.1, 9.75, 20.57], [1.14, 8.05, 20.0], [-2.94, 8.52, 36.3], [-1.94, 11.86, 36.02], [0.71, 0.41, 35.74], [0.56, 12.02, 35.2], [-4.55, 9.25, 34.47], [-1.74, 9.72, 34.35], [0.14, 13.94, 33.2], [-0.06, 11.39, 32.81], [-6.65, 9.51, 32.84], [-3.36, 10.45, 32.49], [-4.96, 8.86, 30.85], [-9.13, 9.36, 30.47], [-2.89, 8.58, 29.36], [-7.06, 9.08, 28.98], [0.71, 12.13, 27.42], [-5.43, 8.37, 26.97], [-2.64, 11.15, 26.87], [-2.81, 8.63, 26.51], [-0.92, 12.86, 25.57], [-7.56, 8.58, 25.37], [-3.33, 10.48, 24.42], [-3.48, 7.96, 24.05], [-0.71, 10.73, 23.96], [-9.17, 9.32, 23.53], [-1.41, 12.43, 21.98], [-3.24, 10.62, 21.4], [0.75, 12.15, 20.58], [-0.99, 10.3, 20.19], [-5.29, 10.87, 36.3], [5.11, 4.81, 36.02], [-1.65, 2.76, 35.74], [7.62, 4.96, 35.2], [2.5, 2.2, 34.47], [5.32, 2.67, 34.35], [7.19, 6.89, 33.2], [7.0, 4.34, 32.81], [0.41, 2.46, 32.84], [3.69, 3.4, 32.49], [2.1, 1.81, 30.85], [-2.07, 2.3, 30.47], [-5.24, 10.93, 29.36], [-0.0, 2.03, 28.98], [7.77, 5.08, 27.42], [1.63, 1.32, 26.97], [4.41, 4.1, 26.87], [-5.17, 10.98, 26.51], [6.14, 5.81, 25.57], [-0.51, 1.54, 25.36], [3.75, 3.41, 24.42], [-5.84, 10.29, 24.06], [6.35, 3.67, 23.97], [-2.15, 2.27, 23.52], [5.62, 5.31, 22.0], [3.86, 3.4, 21.49], [7.83, 5.21, 20.72], [6.04, 3.43, 19.94], [1.77, 3.82, 36.3], [2.76, 7.16, 36.02], [-4.0, 5.11, 35.74], [5.26, 7.32, 35.2], [0.15, 4.55, 34.47], [2.96, 5.02, 34.35], [4.84, 9.24, 33.2], [4.65, 6.69, 32.81], [-1.94, 4.81, 32.84], [1.34, 5.75, 32.49], [-0.25, 4.16, 30.85], [-4.43, 4.65, 30.47], [1.82, 3.88, 29.36], [-2.35, 4.38, 28.98], [5.42, 7.43, 27.42], [-0.73, 3.67, 26.97], [2.06, 6.45, 26.87], [1.89, 3.92, 26.51], [3.79, 8.16, 25.57], [-2.86, 3.88, 25.37], [1.36, 5.77, 24.43], [1.22, 3.25, 24.06], [3.98, 6.01, 23.97], [-4.49, 4.59, 23.5], [3.25, 7.64, 21.97], [1.31, 5.88, 21.57], [5.28, 7.3, 20.4], [3.4, 5.49, 20.22]], "relaxed_positions_A": [[4.7, 3.56, 6.9], [-6.28, 9.42, 7.52], [-4.71, 10.6, 8.28], [3.14, 3.53, 9.34], [-4.71, 11.75, 10.08], [-6.28, 10.6, 10.89], [4.71, 3.54, 11.85], [-6.27, 9.4, 12.65], [-4.73, 10.58, 13.41], [3.17, 3.56, 14.45], [4.7, 2.4, 15.23], [-6.24, 10.64, 16.07], [4.75, 3.45, 17.18], [-6.23, 9.4, 17.86], [-4.58, 10.42, 18.61], [-1.57, 8.26, 6.9], [-3.14, 4.72, 7.52], [-1.57, 5.89, 8.28], [-3.14, 8.23, 9.34], [-1.57, 7.04, 10.08], [-3.14, 5.9, 10.89], [-1.57, 8.24, 11.85], [-3.14, 4.7, 12.65], [-1.57, 5.84, 13.47], [-3.12, 8.14, 14.37], [-1.56, 7.05, 15.24], [-3.16, 5.95, 16.08], [-1.54, 8.21, 17.08], [-3.16, 4.72, 17.83], [-1.52, 5.82, 18.46], [-1.57, 12.96, 6.9], [-3.14, 9.42, 7.52], [-1.57, 10.6, 8.28], [6.27, 3.53, 9.34], [-1.57, 11.75, 10.08], [-3.14, 10.6, 10.89], [-1.57, 12.94, 11.85], [-3.14, 9.4, 12.65], [-1.56, 10.54, 13.43], [6.29, 3.47, 14.4], [-1.56, 11.64, 15.22], [-3.26, 10.46, 15.78], [-1.46, 13.07, 16.78], [-3.19, 9.3, 17.66], [-1.79, 10.77, 17.95], [1.57, 3.56, 6.9], [-0.0, 0.02, 7.52], [1.57, 1.19, 8.28], [-0.0, 3.53, 9.34], [1.57, 2.34, 10.08], [-0.0, 1.19, 10.89], [1.57, 3.54, 11.85], [0.0, 0.0, 12.65], [1.58, 1.17, 13.45], [0.04, 3.53, 14.41], [1.62, 2.39, 15.2], [0.05, 1.25, 15.95], [1.62, 3.55, 17.03], [0.11, 0.05, 17.71], [1.64, 1.18, 18.46], [1.57, 8.26, 6.9], [-0.0, 4.72, 7.52], [1.57, 5.89, 8.28], [-0.0, 8.23, 9.34], [1.57, 7.04, 10.08], [-0.0, 5.9, 10.89], [1.57, 8.24, 11.85], [0.0, 4.7, 12.65], [1.58, 5.84, 13.47], [0.01, 8.19, 14.41], [1.57, 7.03, 15.25], [-0.02, 5.87, 15.99], [1.51, 8.26, 17.02], [-0.04, 4.6, 17.77], [1.47, 5.89, 18.35], [-7.84, 8.26, 6.9], [-0.0, 9.42, 7.52], [1.57, 10.6, 8.28], [-0.0, 12.93, 9.34], [1.57, 11.75, 10.08], [-0.0, 10.6, 10.89], [-7.84, 8.24, 11.85], [0.0, 9.4, 12.65], [1.57, 10.55, 13.44], [-0.01, 12.88, 14.37], [1.56, 11.77, 15.19], [0.06, 10.56, 15.97], [-7.79, 8.28, 16.96], [-0.05, 9.28, 18.18], [1.53, 10.64, 18.41], [4.7, 8.26, 6.9], [3.14, 4.72, 7.52], [4.7, 5.89, 8.28], [3.14, 8.23, 9.34], [4.7, 7.04, 10.08], [3.13, 5.9, 10.89], [4.71, 8.24, 11.85], [3.14, 4.7, 12.65], [4.71, 5.86, 13.43], [3.12, 8.17, 14.4], [4.72, 7.03, 15.2], [3.16, 5.89, 16.02], [4.69, 8.34, 16.88], [3.2, 4.74, 17.87], [4.95, 6.0, 18.18], [-4.71, 8.26, 6.9], [3.14, 9.42, 7.52], [-4.71, 5.89, 8.28], [-6.27, 8.23, 9.34], [-4.71, 7.04, 10.08], [3.13, 10.6, 10.89], [-4.71, 8.24, 11.85], [3.14, 9.4, 12.65], [-4.71, 5.85, 13.44], [-6.27, 8.24, 14.41], [-4.71, 7.06, 15.17], [3.13, 10.61, 15.95], [-4.77, 8.19, 16.99], [3.08, 9.43, 17.68], [-4.78, 5.81, 18.51], [-1.57, 3.56, 6.9], [6.27, 4.72, 7.52], [7.84, 5.89, 8.28], [-3.14, 3.53, 9.34], [-1.57, 2.34, 10.08], [6.27, 5.9, 10.89], [-1.57, 3.54, 11.85], [6.27, 4.7, 12.65], [7.86, 5.86, 13.42], [-3.14, 3.53, 14.41], [-1.54, 2.39, 15.16], [6.35, 5.87, 15.86], [-1.63, 3.54, 16.97], [6.4, 4.65, 17.69], [7.96, 5.88, 18.36], [-0.6, 6.13, 36.37], [0.4, 9.48, 36.09], [-6.36, 7.43, 35.81], [2.9, 9.63, 35.27], [-2.21, 6.87, 34.54], [0.6, 7.34, 34.42], [2.48, 11.55, 33.28], [2.29, 9.01, 32.88], [-4.31, 7.13, 32.92], [-1.02, 8.06, 32.56], [-2.62, 6.47, 30.92], [-6.79, 6.97, 30.54], [-0.54, 6.19, 29.43], [-4.72, 6.69, 29.05], [3.05, 9.75, 27.49], [-3.09, 5.98, 27.04], [-0.3, 8.76, 26.94], [-0.47, 6.24, 26.59], [1.42, 10.47, 25.64], [-5.2, 6.2, 25.44], [-0.97, 8.08, 24.5], [-1.17, 5.55, 24.16], [1.64, 8.33, 24.06], [-6.84, 6.92, 23.6], [1.0, 9.98, 22.11], [-0.88, 8.15, 21.64], [3.08, 9.72, 20.59], [1.15, 8.04, 20.05], [-2.95, 8.48, 36.37], [-1.95, 11.83, 36.09], [0.7, 0.38, 35.81], [0.55, 11.98, 35.27], [-4.56, 9.22, 34.54], [-1.75, 9.69, 34.42], [0.13, 13.9, 33.28], [-0.07, 11.36, 32.88], [-6.66, 9.48, 32.92], [-3.37, 10.41, 32.56], [-4.97, 8.82, 30.92], [-9.14, 9.32, 30.54], [-2.9, 8.54, 29.43], [-7.07, 9.04, 29.05], [0.7, 12.1, 27.49], [-5.44, 8.33, 27.04], [-2.65, 11.12, 26.94], [-2.82, 8.59, 26.59], [-0.93, 12.82, 25.64], [-7.57, 8.55, 25.45], [-3.34, 10.44, 24.5], [-3.5, 7.91, 24.14], [-0.72, 10.7, 24.03], [-9.21, 9.26, 23.6], [-1.43, 12.39, 22.01], [-3.25, 10.56, 21.45], [0.72, 12.09, 20.6], [-1.01, 10.24, 20.22], [-5.3, 10.83, 36.37], [5.1, 4.78, 36.09], [-1.66, 2.73, 35.81], [7.61, 4.93, 35.27], [2.49, 2.17, 34.54], [5.31, 2.63, 34.42], [7.18, 6.85, 33.28], [6.99, 4.3, 32.88], [0.4, 2.42, 32.92], [3.68, 3.36, 32.56], [2.09, 1.77, 30.92], [-2.09, 2.27, 30.54], [-5.25, 10.9, 29.43], [-0.01, 1.99, 29.05], [7.76, 5.05, 27.49], [1.62, 1.28, 27.04], [4.4, 4.06, 26.94], [-5.18, 10.94, 26.59], [6.13, 5.77, 25.64], [-0.51, 1.5, 25.44], [3.74, 3.37, 24.5], [-5.86, 10.25, 24.15], [6.34, 3.62, 24.03], [-2.17, 2.21, 23.59], [5.63, 5.25, 22.05], [3.84, 3.38, 21.57], [7.79, 5.15, 20.72], [5.98, 3.37, 20.03], [1.76, 3.78, 36.37], [2.75, 7.13, 36.09], [-4.01, 5.08, 35.81], [5.25, 7.28, 35.27], [0.14, 4.52, 34.54], [2.95, 4.98, 34.42], [4.83, 9.2, 33.28], [4.64, 6.65, 32.88], [-1.95, 4.78, 32.92], [1.33, 5.71, 32.56], [-0.26, 4.12, 30.92], [-4.44, 4.62, 30.54], [1.81, 3.84, 29.43], [-2.37, 4.34, 29.05], [5.41, 7.4, 27.49], [-0.74, 3.63, 27.04], [2.05, 6.41, 26.94], [1.88, 3.89, 26.59], [3.78, 8.12, 25.64], [-2.87, 3.86, 25.45], [1.35, 5.75, 24.5], [1.21, 3.21, 24.14], [3.97, 5.98, 24.03], [-4.51, 4.54, 23.58], [3.24, 7.61, 22.03], [1.34, 5.86, 21.62], [5.27, 7.28, 20.48], [3.41, 5.46, 20.25]], "largest_force_eV_per_A": 0.044}, "run_times": ["structure search with the learned potential PET-MAD and D3 (247 atoms): 343 s on 16 vCPUs (AMD EPYC).", "r²SCAN+rVV10 relaxation of a slab in our DFT code, 5 runs (112 to 247 atoms): 236 to 1,878 s each on 16 vCPUs (Intel Xeon).", "r²SCAN+rVV10 single point of a slab in our DFT code, 2 runs (247 atoms): 612 to 681 s each on 60 vCPUs (Intel Xeon).", "r²SCAN+rVV10 single point of a slab in our DFT code, 3 runs (112 to 135 atoms): 205 to 314 s each on 16 vCPUs (Intel Xeon)."]}